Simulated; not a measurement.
{"formula": "LaIrAl5", "space_group": "P4/mmm", "property": "Bader charges", "method": {"name": "r²SCAN, with Bader's analysis of the density", "program": "our DFT code", "known_error": "In our tests on over 100 crystals, our DFT code's and VASP's mean charges of an element differed by 0.01 e in the median, and by about 0.3 e at most, in perchlorates, where our DFT code's match a calculation with all the electrons."}, "notes": ["Sites are numbered by element in the order of the structure's list, and are given only where an element's atoms differ by 0.05 e or more.", "A Bader charge is not an oxidation state: in a salt it's usually smaller, and in an alloy it also counts how the atoms share the space.", "Our own script averages the atoms' charges, and gives any maximum of the density on a bond between two like atoms of a non-metal or metalloid to those atoms.", "Electrons between the atoms, as in an electride, count as an atom's unless the density has a maximum there.", "The values leave out spin–orbit coupling."], "values": {"mean_charges_e": {"La": 0.97, "Ir": -4.99, "Al": 0.8}, "charges_of_unlike_sites_e": {"Al1": -0.47, "Al2": 1.12}, "mean_basin_volumes_Å3": {"La": 21.6, "Ir": 42.1, "Al": 14.4}}, "structure": {"cell": {"a": 4.365, "c": 7.111}, "sites": [["La", "1a", 0, 0, 0], ["Ir", "1b", 0, 0, 0.5], ["Al", "1c", 0.5, 0.5, 0], ["Al", "4i", 0, 0.5, 0.3132]], "relaxed_in": "r²SCAN", "starting_structure": "a calculated one from the Alexandria database"}, "ground_state": {"method": "r²SCAN", "program": "our DFT code", "energy_above_hull_meV_per_atom": 73, "magnetic_order": "none"}, "run_times": {"this_property": ["Our DFT code, r²SCAN single point with Bader charges (7 atoms, 640 k-points): 12 s on 4 vCPUs (AMD EPYC)."]}}